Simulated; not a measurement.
{"formula": "Nd3S4", "space_group": "I-43d", "property": "relaxed structure and formation energy", "method": {"name": "r²SCAN", "program": "our DFT code", "known_error": "On compounds of trivalent lanthanides with 4f in the core in our tests, it missed measured volumes by 1.5% and five formation enthalpies by 0.1 eV per atom on average. Its competing phases and elements may have used any of our builds. Put on one zero, their energies agreed within 0.13 meV per atom in nine of ten, but about one magnetic run in fifty ended in another state."}, "notes": ["A learned potential took the relaxation's first steps, and DFT finished it. No distortion of lower symmetry was looked for, except any that an order of spins or orbitals brings, so the crystal may be unstable against one.", "The hull is built from a list of measured and predicted phases of these elements, in the same method. Most of those were relaxed by a learned potential and then loosely by DFT, which in a few left the potential's cell as it was.", "The states at the Fermi level are averaged over about 0.1 eV.", "The formation energy is relative to double hcp Nd and orthorhombic S₈.", "Nd is calculated as trivalent, with its 4f electrons held in the core, so their moment and levels are left out. Its PAW file is pslibrary's, regenerated with an added f projector that was set by agreement with VASP.", "Holding 4f in the core leaves false steps in formation energy from one lanthanide to the next. The energy above the hull mostly cancels these steps. A frozen 4f shell overstates the lanthanides' contraction."], "caution": "Some of these results are doubtful; see the notes after them.", "values": {"formation_energy_eV_per_atom": -2.327, "energy_above_hull_meV_per_atom": 39, "band_gap_eV": 0.0, "states_at_fermi_level_per_eV_per_atom": 0.69, "unenhanced_sommerfeld_coefficient_mJ_per_K2_per_mol_of_atoms": 1.62, "density_g_per_cm3": 5.88, "volume_Å3_per_atom": 22.62, "magnetic_order_without_4f_moments": "none", "dimensions_of_bonding": 3, "is_polar": false, "nearest_neighbours_Å": {"Nd–S": 2.89}, "neighbours": {"Nd": "8 S (4 at 2.89 and 4 at 3.06 Å)", "S": "6 Nd (3 at 2.89 and 3 at 3.06 Å)"}, "lowest_mixture_of_other_formulas": [{"formula": "Nd2S3", "space_group": "Pnma", "share_of_atoms": 0.714, "formation_energy_eV_per_atom": -2.39, "structure_is_from": "the Materials Project"}, {"formula": "NdS", "space_group": "Fm-3m", "share_of_atoms": 0.286, "formation_energy_eV_per_atom": -2.308, "structure_is_from": "the Materials Project"}], "energy_above_that_mixture_meV_per_atom": 39}, "measured": ["Measured: density 6.02 g/cm³ (x-ray).", "Measured: formation enthalpy -388 kcal/mol (298 K).", "Measured: volume 22.13 Å³/atom (diffraction)."], "structure": {"cell": {"a": 8.588}, "sites": [["Nd", "12a", 0.375, 0, 0.25], ["S", "16c", 0.0739, 0.0739, 0.0739]], "relaxed_in": "r²SCAN", "before_relaxation": {"source": "a calculated one from the Materials Project", "space_group": "I-43d", "cell": {"a": 8.582}, "sites": [["Nd", "12a", 0.375, 0, 0.25], ["S", "16c", 0.0739, 0.0739, 0.0739]]}}, "notes_on_the_results": {"notes": ["Through its 8 S, Nd shares faces with 8 Nd, edges with 4 Nd, and corners with 8 Nd.", "Learned potentials relaxed some other structures of this formula and put them higher, and DFT didn't calculate them, so one may still be lower. The nearest is in space group I4/mmm, and is estimated to lie about 20 meV per atom higher.", "The relaxed crystal is itself among the listed phases, one from the Materials Project, and the Materials Project or the COD lists a sample in its space group.", "No lower state came from starting with parallel or opposed spins."]}, "run_times": {"relaxation_and_ground_state": ["Our DFT code, r²SCAN single point, 9 runs (14 atoms): from 9 s (108 k-points, light settings) to 24 s (5×5×5 k-mesh, spin-polarised, light settings) on 4 vCPUs (AMD EPYC), summing to 2.2 min.", "Our DFT code, r²SCAN single point, 3 runs (spin-polarised, light settings): from 11 s (14 atoms, 5×5×5 k-mesh) to 30 s (28 atoms, 64 k-points) on 16 vCPUs (AMD EPYC), summing to 62 s.", "Our DFT code, r²SCAN relaxation (14 atoms, 5×5×5 k-mesh, 5 steps): 18 s on 4 vCPUs (AMD EPYC).", "Our DFT code, r²SCAN single point with band energies (14 atoms, 6×6×6 k-mesh, bands at 47 k-points): 13 s on 16 vCPUs (AMD EPYC).", "Together these used 30 vCPU-minutes."]}}